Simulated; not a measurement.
{"formula": "NaLi2ICl6", "space_group": "P1", "property": "band gap", "method": {"name": "HSE06, without phonons or spin–orbit coupling, but for the values that name the coupling", "program": "dft", "known_error": "In our tests on 150 semiconductors to which it gave 1 to 4 eV, HSE06 missed the measured gap by 0.3 eV on average, and was up to about 1 eV too narrow in ionic ones."}, "notes": ["The change that spin–orbit coupling makes to the gap is from HSE06 made self-consistent with it.", "Coordinates of k are in the reciprocal axes of the conventional cell."], "caution": "The crystal's structure or ground state is in some doubt; see the notes after the results.", "structure": {"cell": {"a": 6.765, "b": 6.861, "c": 6.572, "alpha": 89.15, "beta": 64.81, "gamma": 68.69}, "sites": [["Na", "1a", 0, 0, 0], ["Li", "1a", 0.4817, 0.3304, 0.8067], ["Li", "1a", 0.4662, 0.8201, 0.2004], ["I", "1a", 0.9993, 0.5199, 0.5056], ["Cl", "1a", 0.2103, 0.249, 0.7042], ["Cl", "1a", 0.1752, 0.7666, 0.5605], ["Cl", "1a", 0.3888, 0.6665, -0.0409], ["Cl", "1a", 0.5577, 0.0985, 0.0455], ["Cl", "1a", 0.831, 0.2667, 0.4356], ["Cl", "1a", 0.7692, 0.7882, 0.3462]], "relaxed_in": "r²SCAN+rVV10", "starting_structure": "a calculated one from the Alexandria database"}, "values": {"band_gap_eV": 3.14, "gap_type": "indirect", "valence_top_at": "zone-boundary point k = (0, 0, 0.5)", "conduction_bottom_at": "zone-boundary point k = (0, 0.5, 0)", "least_direct_gap_eV": 3.23, "least_direct_gap_at": "zone-boundary point k = (0, 0.5, 0)", "band_gap_with_spin_orbit_eV": 3.1, "gap_type_with_spin_orbit": "indirect, but nearly direct", "least_direct_gap_with_spin_orbit_eV": 3.12}, "ground_state": {"method": "r²SCAN+rVV10", "program": "dft", "energy_above_hull_meV_per_atom": 76, "band_gap_eV": 2.32, "band_gap_with_spin_orbit_eV": 2.27, "magnetic_order": "none"}, "notes_on_the_results": {"notes": ["The remaining notes are on the crystal's structure and ground state.", "The crystal's relaxation moved far from the starting structure."]}, "run_times": {"this_property": ["HSE06 single point with band energies, 2 runs (10 atoms): 16 s (18 k-points, bands at 1 k-point) and 23 s (48 k-points, bands at 6 k-points) on 16 vCPUs (Intel Xeon).", "HSE06+SOC single point with band energies (10 atoms, 18 k-points, bands at 1 k-point): 72 s on 16 vCPUs (Intel Xeon).", "Together these used 30 vCPU-minutes."]}}